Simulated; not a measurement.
{"formula": "Lu2Ge2O7", "space_group": "P-1", "property": "point defect", "of": {"defect": "Al on Ge's site", "site": ["Ge", "2i", 0.298, 0.3336, 0.7299]}, "method": {"name": "HSE06 supercell at one k-point, with the atoms held where r²SCAN left them after a search in PBEsol, and corrected for its size", "program": "VASP 6.6.1, with our DFT code for the band gap and the permittivities, and pydefect 0.10.1 for the correction", "known_error": "Only two deep acceptors' levels were checked, which were 0.06 and 0.13 eV deeper than measured; it binds localised holes less deeply than our study in r²SCAN, by up to 2 eV in the widest gaps."}, "notes": ["This Al has no valence electron left to give once the defect's charge is −1, so at +1 the further holes are on the host's atoms. Only the nearest neighbours are listed, so longer bonds may be left out.", "The remaining notes are on the crystal's structure and ground state.", "The gap in r²SCAN is typically 20 to 30% too narrow, by our tests."], "caution": "Some of these results are doubtful; see the notes after them.", "structure": {"cell": {"a": 6.583, "b": 6.795, "c": 6.824, "alpha": 83.87, "beta": 63.16, "gamma": 82.19}, "sites": [["Lu", "2i", 0.2313, 0.4462, 0.2434], ["Lu", "2i", 0.2447, 0.8444, 0.8366], ["Ge", "2i", 0.2302, 0.9387, 0.3514], ["Ge", "2i", 0.298, 0.3336, 0.7299], ["O", "2i", 0.0385, 0.9008, 0.6403], ["O", "2i", 0.1369, 0.1613, 0.9271], ["O", "2i", 0.1435, 0.4632, 0.5959], ["O", "2i", 0.2555, 0.7657, 0.1692], ["O", "2i", 0.3516, 0.5114, 0.87], ["O", "2i", 0.3921, 0.1442, 0.2453], ["O", "2i", 0.4481, 0.7937, 0.4518]], "relaxed_in": "r²SCAN", "starting_structure": "a calculated one from the Open Quantum Materials Database"}, "values": {"host_band_gap_eV": 5.3, "stable_charges": [1, 0, -1], "further_charges_may_be_stable": true, "transition_levels": [{"charges": "+1/0", "above_valence_band_eV": 0.52, "below_conduction_band_eV": 4.79}, {"charges": "0/-1", "above_valence_band_eV": 0.77, "below_conduction_band_eV": 4.53}]}, "ground_state": {"method": "r²SCAN", "program": "our DFT code", "energy_above_hull_meV_per_atom": 46, "magnetic_order": "none"}, "notes_on_the_results": {"notes": ["Charges from +3 to −1 were calculated, in a supercell of 88 atoms whose images lie 9.9 Å apart. There, at one mean-value k-point, away from Γ, VASP relaxed 16 defect structures with PBEsol, and then, with r²SCAN, the best at each charge that the defect held. A relaxation stops, often at its first step in the second functional, once it is predicted to gain under 4 meV more in the first or 8 meV in the second, and that gain is counted. One that runs out of steps may have up to 50 meV left. The size correction (after Kumagai and Oba) uses a static permittivity of 11.0 to 14.9 by axis. Of two sites it is on the one that is lowest at a charge of −1, by 0.32 eV in PBEsol. Its other charges were started only there, and on another site its levels may differ.", "VASP then ran HSE06 on four of the defect's structures and on the perfect cell, with the atoms held. Those are the states that were stable in r²SCAN or might become so, and the hybrid hasn't tested any other charge. The valence-band top is the perfect cell's highest level, moved by r²SCAN's step from its k-point to the true top, and the gap of 5.3 eV is HSE06's by our DFT code.", "As the Fermi level rises through the gap, the defect's charge goes from +1 to 0, then −1. (+1/0) lies 0.52 eV above the valence-band top and 4.79 eV below the conduction-band bottom. (0/−1) lies 0.77 eV above the valence-band top and 4.53 eV below the conduction-band bottom.", "Counting from the valence-band top, the study from r²SCAN's energies, in the same gap, has (0/−1) at 1.25 eV. That study's energy at a charge of 0 isn't plain r²SCAN's, whose self-interaction tends to spread a carrier. The trapped hole's energy is taken from its orbital, as calculated in the same structure without that carrier.", "At a charge of −1, it has 4 O at 1.74 to 1.78 Å, where Ge had 4 O at 1.74 to 1.78 Å. At a charge of 0, with one unpaired electron and 76% of the atoms' spin on one O, it has 4 O at 1.74 to 1.79 Å, where Ge had 4 O at 1.74 to 1.78 Å. At a charge of +1, it has 4 O at 1.68 to 1.79 Å, where Ge had 4 O at 1.74 to 1.78 Å, and lies 0.4 Å off the site, and one O atom has moved 0.9 Å off its site, and two O have formed a bond of 1.55 Å.", "At a charge of +1, HSE06 leaves a force of 0.7 eV/Å, net of any in the perfect cell, on an atom, so that state might gain up to some tenths of an eV by relaxing. With self-interaction taken out, the study in r²SCAN traps a hole 1.25 eV from the valence-band top, at a charge of 0. Methods can differ by half an eV or more on such a carrier, even on one structure.", "No starting structure put a second hole into the first one's distortion, so a state with two may lie lower than any here, which would deepen its level or add one.", "In the study in r²SCAN, the last hole at a charge of +1 is bound hardly more deeply, if at all, than one that traps itself in the perfect crystal, which gains 0.93 eV with its self-interaction avoided. So it may belong or pass to the host, and that charge may not be stable. HSE06 often makes so wide a gap too narrow, by a few tenths of an eV or, in the widest, by over 2 eV, so levels may lie further from one edge or both than is given, and one just inside the true gap may be missed.", "The remaining notes are on the crystal's structure and ground state.", "The crystal's relaxation began in space group P1 with 22 atoms in the primitive cell, and ended within 0.03 Å of the higher symmetry of space group P-1.", "The crystal lies 46 meV per atom above another structure of this formula, one built by analogy with a form of Ho₂Ge₂O₇, in space group Fd-3m.", "Another structure of this formula, a measured one (COD 1563634) in space group P4_12_12, lies 28 meV per atom below the crystal."]}, "run_times": {"this_property": ["Our DFT code, r²SCAN single point (22 atoms, 36 k-points): 20 s on 4 vCPUs (AMD EPYC).", "Our DFT code, r²SCAN single point (22 atoms, 180 k-points): 25 s on 16 vCPUs (AMD EPYC).", "Our DFT code, HSE06 single point with band energies (22 atoms, 3×3×3 k-mesh, bands at 1 k-point): 1.9 min on 16 vCPUs (AMD EPYC).", "Our DFT code, r²SCAN single point with band energies (22 atoms, 80 k-points, bands at 4 k-points): 16 s on 16 vCPUs (AMD EPYC).", "Our DFT code, r²SCAN DFPT Γ-point phonons, permittivity and Born charges with their ground state (22 atoms, 36 k-points, further k-points of its own for the field's response): 54 s on 16 vCPUs (AMD EPYC).", "pydefect, finite-size charge corrections, 26 runs: 1 to 3 s each on 4 vCPUs, summing to 54 s.", "Its runs, timed or not, include those on the perfect crystal, and the semilocal search for the defect's structures."]}}